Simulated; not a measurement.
{"formula": "Sb2Te3", "space_group": "R-3m", "property": "an insulator's optical gap, which is its quasiparticle gap less the exciton's binding", "method": {"name": "G₀W₀ with the Wannier–Mott model, starting from the crystal as relaxed in r²SCAN+rVV10", "program": "dft", "as_run": ["Optical gap by G₀W₀, with the Wannier–Mott model in place of the Bethe–Salpeter equation, in the DFT code, from r²SCAN's states on its structure from r²SCAN+rVV10. Spin–orbit coupling, phonons and the ions' screening are left out."], "by_quantity": ["optical gap: G₀W₀ and the Wannier–Mott model, for the lowest exciton, which may be dark or indirect; with the binding by the Wannier–Mott model"], "in_general": "The lowest singlet exciton's binding energy is taken off G₀W₀'s gap from r²SCAN, which copper can make 1 eV too low. Spin–orbit coupling, phonons and the ions' screening are left out. The result missed 45 measured optical gaps above 3 eV by 0.4 eV on average, against HSE06's 0.8. It was 0.3 eV too high in d⁰ and f⁰ oxides under 5 eV, probably partly because our basis is incomplete, and averaged 0.3 too low above 5 eV. The DFT code calculates the quasiparticle levels and solves the equation. Our own scripts extrapolate both in k-points and basis, subtract the binding from the gap, and use the Wannier–Mott formula for an exciton that is too wide.", "caveats": ["No parameter was fitted to measurement, but r²SCAN is G₀W₀'s usual start here because it came nearest to measured gaps in tests, which may have included this crystal."]}, "notes": ["Optical gap by G₀W₀, with the Wannier–Mott model in place of the Bethe–Salpeter equation, in the DFT code, from r²SCAN's states on its structure from r²SCAN+rVV10. Spin–orbit coupling, phonons and the ions' screening are left out."], "caution": "Some of these results are doubtful; see the notes after them.", "structure": {"cell": {"a": 4.284, "c": 31}, "sites": [["Sb", "6c", 0, 0, 0.3971], ["Te", "3a", 0, 0, 0], ["Te", "6c", 0, 0, 0.2148]], "relaxed_in": "r²SCAN+rVV10", "starting_structure": "a measured one from the Crystallography Open Database"}, "values": {"optical_gap_by_G₀W₀_and_the_Wannier–Mott_model_in_eV": "0.45 (with the binding by the Wannier–Mott model)", "energy_of_the_lowest_direct_exciton_by_G₀W₀_and_the_Wannier–Mott_model_in_eV": 0.45, "excess_of_the_least_direct_gap_over_the_band_gap_by_G₀W₀_before_the_exciton_in_eV": 0, "binding_energy_of_the_exciton_that_the_optical_gap_counts_in_eV": "0.0 (by the Wannier–Mott model)", "band_gap_by_G₀W₀_before_the_exciton_in_eV": 0.45, "is_found_to_have_a_dark_or_weak_lowest_exciton_with_no_bright_line_within_0.4_eV_(counted_as_no_if_its_brightness_isn't_calculated)": false}, "notes_on_the_results": {"notes": ["Band gap by G₀W₀: 0.45 eV, direct, at Γ. Other k-points, in another valley or along a flat band, lie so near an edge in energy that whether the gap is direct is too close to tell. Taken at face value, the conduction band is 0.05 eV higher at a point near k = (0, 0.09, 1.19) than at Γ. Here k is in the reciprocal axes of the conventional cell.", "The bands' curvature at r²SCAN's least direct gap suggests an exciton with a radius of 393 Å, too wide for the equation's k-meshes, so the equation wasn't tried. The Wannier–Mott model stands in, with r²SCAN's masses and an electronic permittivity of 38.31 by perturbation theory. It gives a binding energy of 0.00 eV. The exciton's brightness isn't calculated.", "Optical gap: 0.45 eV, with a numerical error of about 0.06 eV.", "Spin–orbit coupling on Sb and Te can narrow the gap by tenths of an eV or more where their p or d states form a band edge, above all a degenerate one. It leaves r²SCAN with a least direct gap of 0.11 eV, too narrow to rule out an inversion of the bands, so its effect isn't estimated."], "on_the_method": {"caveats": ["The bands' curvature at r²SCAN's least direct gap suggests an exciton with a radius of 393 Å, too wide for the equation's k-meshes, so the equation wasn't tried. The Wannier–Mott model stands in, with r²SCAN's masses and an electronic permittivity of 38.31 by perturbation theory. It gives a binding energy of 0.00 eV.", "Spin–orbit coupling on Sb and Te can narrow the gap by tenths of an eV or more where their p or d states form a band edge, above all a degenerate one. It leaves r²SCAN with a least direct gap of 0.11 eV, too narrow to rule out an inversion of the bands, so its effect isn't estimated."], "uncertainty_of_the_calculation": {"optical gap": "0.06 eV"}}}, "run_times": {"this_calculation": ["G₀W₀@r²SCAN quasiparticle energies with their ground state, 5 runs (5 atoms): from 12 s (4 k-points, 412 bands, 100 eV screening cutoff) to 3.9 min (4 k-points, 1,608 bands, 260 eV screening cutoff) on 4 vCPUs (Intel Xeon), summing to 8.3 min.", "G₀W₀@r²SCAN quasiparticle energies with their ground state (5 atoms, 100 k-points, 412 bands, 100 eV screening cutoff): 3.4 min on 16 vCPUs (Intel Xeon).", "r²SCAN+rVV10 single point with band energies (5 atoms, 169 k-points, bands at 16 k-points): 8 s on 4 vCPUs (Intel Xeon).", "r²SCAN single point, 2 runs (5 atoms): 2 s (64 k-points) and 6 s (338 k-points) on 4 vCPUs (Intel Xeon).", "r²SCAN single point with band energies, 7 runs (5 atoms): from 4 s (169 k-points, bands at 2 k-points) to 13 s (338 k-points, bands at 53 k-points) on 4 vCPUs (Intel Xeon), summing to 52 s.", "r²SCAN DFPT permittivity and Born charges with their ground state (5 atoms, 578 k-points, 10,816-point non-uniform k-mesh for the field's response in a reduced basis): 37 min on 32 vCPUs (AMD EPYC).", "r²SCAN+SOC single point with band energies (5 atoms, 100 k-points, with a search for the band edges over many further k-points): 53 s on 16 vCPUs (Intel Xeon).", "r²SCAN+SOC single point with band energies (5 atoms, 100 k-points, bands at 9 k-points): 23 s on 4 vCPUs (Intel Xeon).", "Together these used 21 vCPU-hours."]}}